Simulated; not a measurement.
{"formula": "CrH", "space_group": "P6_3/mmc", "property": "the elastic constants, and the bulk, shear and Young's moduli", "method": {"name": "small strains, starting from the crystal as relaxed in r²SCAN", "program": "VASP 6.6.1", "run_in": "r²SCAN", "as_run": ["The moduli are worked out from a single magnetic domain's constants, which have less symmetry than the printed average.", "VASP strained the relaxed crystal, in r²SCAN."], "in_general": "The cell is strained slightly along each independent direction, its atoms are relaxed, and the elastic constants are read from the stresses, in the ground state's own method and magnetic order. The moduli are Hill's means for a dense polycrystal at 0 K. They say how a perfect crystal gives at first, and nothing of when it yields or breaks. Our DFT code, VASP or ABINIT gives the forces and stresses, and our own scripts fit the constants to them. Outside our DFT code they also relax the atoms, and they correct VASP's stress for its cutoff."}, "notes": ["VASP strained the relaxed crystal, in r²SCAN."], "values": {"bulk_modulus_in_GPa": 83, "shear_modulus_in_GPa": 93, "Young's_modulus_in_GPa": 204}, "structure": {"cell": {"a": 2.816, "c": 4.536}, "sites": [["Cr", "2c", "1/3", "2/3", 0.25], ["H", "2a", 0, 0, 0]], "relaxed_in": "r²SCAN", "starting_structure": "a calculated one from the Alexandria database"}, "notes_on_the_results": {"notes": ["Elastic constants in GPa (atoms relaxed under strains of about 2%, x along a and y in the plane of a and b, averaged over magnetic domains): C₁₁ = 206, C₁₂ = 4.1, C₁₃ = 33.8, C₃₃ = 196, C₄₄ = 109.", "A polycrystal, by Hill's mean: bulk modulus 83.4 GPa, shear modulus 93.1 GPa, Young's modulus 204 GPa, Poisson's ratio 0.09. The moduli are worked out from a single magnetic domain's constants, which have less symmetry than the printed average."]}, "run_times": {"this_calculation": ["The learned potential PET-OMat, finite-difference Hessian to precondition DFT's relaxation, 7 runs (8 atoms): 12 to 13 s each on 4 vCPUs (AMD EPYC), summing to 90 s.", "VASP, r²SCAN relaxation in a fixed cell for the elastic constants, 7 runs (8 atoms, 5,040 k-points, spin-polarised): from 21 min (2 steps) to 1.7 h (3 steps) on 32 vCPUs, summing to 7.0 h.", "Together these used 225 vCPU-hours."]}}